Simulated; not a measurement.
{"formula": "Nb4MnRh5", "space_group": "P4/mmm", "property": "electric field gradients and quadrupole couplings", "method": {"name": "r²SCAN", "program": "dft", "known_error": "In our tests on 74 crystals, none a known magnet or with a U, 83 quadrupole couplings lay typically 10% from the measured ones, but small ones can be far off, and in four salts with nearly degenerate d orbitals Fe's Mössbauer splittings were mostly 1.6 to 3 times too large."}, "notes": ["The gradients are for atoms at rest. Vzz is the tensor's principal value of largest size. A coupling is the size of eQVzz/h, for the isotope's tabulated quadrupole moment Q (Stone, IAEA, INDC(NDS)-0833, 2021). A site's number counts its element's sites in the structure's order.", "The remaining notes are on the crystal's structure and ground state.", "A non-collinear magnetic order, of which none was calculated, may be lower.", "r²SCAN can give a metal moments that are too large, or that the real one lacks, and can choose the wrong order."], "caution": "Some of these results are doubtful; see the notes after them.", "values": {"sites": {"Nb1": {"Vzz_1e21_V_per_m2": -1.79, "asymmetry": 0.01, "Vzz_axis": "along c", "isotope": "93Nb", "quadrupole_coupling_size_MHz": 13.8, "highest_NQR_line_MHz": 2.31}, "Nb2": {"Vzz_1e21_V_per_m2": -1.15, "asymmetry": 0.01, "Vzz_axis": "along c", "isotope": "93Nb", "quadrupole_coupling_size_MHz": 8.89, "highest_NQR_line_MHz": 1.48}, "Mn": {"Vzz_1e21_V_per_m2": -0.24, "asymmetry": 0.04, "isotope": "55Mn", "quadrupole_coupling_size_MHz": 1.94, "highest_NQR_line_MHz": 0.583}, "Rh1": {"Vzz_1e21_V_per_m2": 3.37, "asymmetry": 0.01}, "Rh2": {"Vzz_1e21_V_per_m2": 3.93, "asymmetry": 0.04}, "Rh3": {"Vzz_1e21_V_per_m2": 3.26, "asymmetry": 0.01}}}, "structure": {"cell": {"a": 2.86, "c": 18.709}, "sites": [["Nb", "2g", 0, 0, 0.1927], ["Nb", "2g", 0, 0, 0.3975], ["Mn", "1a", 0, 0, 0], ["Rh", "1d", 0.5, 0.5, 0.5], ["Rh", "2h", 0.5, 0.5, 0.0917], ["Rh", "2h", 0.5, 0.5, 0.2951]], "relaxed_in": "r²SCAN", "starting_structure": "a calculated one from the Alexandria database"}, "ground_state": {"method": "r²SCAN", "program": "dft", "energy_above_hull_meV_per_atom": 11, "magnetic_order": "antiferromagnetic"}, "notes_on_the_results": {"notes": ["At Nb1, a coarser mesh of k-points changes the gradient by 8%.", "At Nb2, a coarser mesh of k-points changes the gradient by 7%.", "By Löwdin's projections, Nb1's d orbitals hold 4.21 electrons, and dxy + dx²−y² − (dxz + dyz)/2 − dz² is +0.17, with z along the axis of Vzz; Nb2's d orbitals hold 4.22 electrons, and dxy + dx²−y² − (dxz + dyz)/2 − dz² is +0.17, with z along the axis of Vzz. These counts move charge from anions to cations, so they compare only between sites with like neighbours, and to about 0.03 electron. A positive imbalance makes Vzz more positive, but uneven p orbitals, which aren't counted, often outweigh it.", "At Mn, Rh1, Rh2 and Rh3, a coarser mesh of k-points may change the gradient by up to a quarter, or by 0.04 × 10²¹ V/m² where it is small.", "The gradients are those of the magnetic state, whose order, uneven filling of the orbitals or slight distortion can give a site a gradient or an asymmetry that the structure's symmetry forbids. Where it makes a site's atoms differ, the largest is given. Vzz runs from +3.22 to +3.37 at Rh1 and from +3.13 to +3.26 at Rh3. An NQR line leaves out the hyperfine field of that order, which would split it.", "The remaining notes are on the crystal's structure and ground state.", "In its magnetic order, a distortion shifts atoms by up to 0.02 Å, which is averaged out in the structure that is given."]}, "run_times": {"this_property": ["r²SCAN single point with electric field gradients, 2 runs (40 atoms, spin-polarised): 2.1 min (100 k-points) and 11 min (225 k-points) on 16 vCPUs (AMD EPYC).", "r²SCAN single point (40 atoms, 196 k-points, spin-polarised): 7.5 min on 16 vCPUs (AMD EPYC).", "Together these used 5.6 vCPU-hours."]}}